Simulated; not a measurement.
{"formula": "Sc4PS3", "space_group": "Cmmm", "property": "relaxed structure and formation energy", "method": {"name": "r²SCAN", "program": "dft", "known_error": "On compounds other than oxides and halides in our tests, it missed measured formation enthalpies by 0.06 eV per atom and volumes by 1.6% on average. Its competing phases and elements may have used any of our builds. Put on one zero, their energies agreed within 0.13 meV per atom in nine of ten, but about one magnetic run in fifty ended in another state."}, "notes": ["A learned potential took the relaxation's first steps, and DFT finished it. No distortion of lower symmetry was looked for, except any that an order of spins or orbitals brings, so the crystal may be unstable against one.", "The hull is built from a list of measured and predicted phases of these elements, in the same method. Most of those were relaxed by a learned potential and then loosely by DFT, which in a few left the potential's cell as it was.", "In our tests the cohesive energies of 22 transition metals missed by 0.4 eV per atom on average, and a compound carries its elements' errors in proportion.", "The states at the Fermi level are averaged over about 0.1 eV.", "A label such as Sc1 counts that element's sites, in the structure's order.", "The formation energy is relative to hcp Sc (ferromagnetic in r²SCAN, unlike the real metal; the moments lower that metal by about 40 meV per Sc atom), black P (measured enthalpies usually start from red P or else from white P, which lies higher) and orthorhombic S₈."], "structure": {"cell": {"a": 7.433, "b": 10.484, "c": 3.699}, "sites": [["Sc", "4g", 0.2594, 0, 0], ["Sc", "4j", 0, 0.2558, 0.5], ["P", "2c", 0.5, 0, 0.5], ["S", "2d", 0, 0, 0.5], ["S", "4e", 0.25, 0.25, 0]], "relaxed_in": "r²SCAN", "before_relaxation": {"source": "a calculated one from the Alexandria database", "space_group": "Cmmm", "cell": {"a": 7.45, "b": 10.491, "c": 3.698}, "sites": [["Sc", "4g", 0.2586, 0, 0], ["Sc", "4j", 0, 0.2557, 0.5], ["P", "2c", 0.5, 0, 0.5], ["S", "2d", 0, 0, 0.5], ["S", "4e", 0.25, 0.25, 0]]}}, "values": {"formation_energy_eV_per_atom": -2.048, "energy_above_hull_meV_per_atom": 2, "cohesive_energy_eV_per_atom": 5.59, "band_gap_eV": 0.0, "states_at_fermi_level_per_eV_per_atom": 0.45, "unenhanced_sommerfeld_coefficient_mJ_per_K2_per_mol_of_atoms": 1.07, "density_g_per_cm3": 3.54, "volume_Å3_per_atom": 18.01, "magnetic_order": "none", "dimensions_of_bonding": 3, "is_polar": false, "nearest_neighbours_Å": {"Sc–P": 2.56, "Sc–S": 2.62}, "neighbours": {"Sc1": "2 P at 2.57 Å, 4 S (2 at 2.62 and 2 at 2.67 Å) and 12 Sc at 3.58 to 3.86 Å [ScP₂S₄ octahedron]", "Sc2": "1 P at 2.56 Å, 5 S (4 at 2.62 and 1 at 2.68 Å) and 12 Sc at 3.63 to 3.79 Å [ScPS₅ octahedron]", "P": "6 Sc (2 at 2.56 and 4 at 2.57 Å)", "S1": "6 Sc (4 at 2.67 and 2 at 2.68 Å)", "S2": "6 Sc at 2.62 Å"}, "lowest_mixture_of_other_formulas": [{"formula": "Sc3PS2", "space_group": "Immm", "share_of_atoms": 0.75, "formation_energy_eV_per_atom": -2.025, "structure_is_from": "Alexandria"}, {"formula": "ScS", "space_group": "P6_3/mmc", "share_of_atoms": 0.25, "formation_energy_eV_per_atom": -2.123, "structure_is_by_analogy": true}], "energy_above_that_mixture_meV_per_atom": 2}, "notes_on_the_results": {"notes": ["Through its 2 P and 4 S, Sc1 shares edges with 12 Sc, and corners with 6 Sc (Sc–P/S–Sc 180°). Through its 1 P and 5 S, Sc2 shares edges with 12 Sc, and corners with 6 Sc (Sc–P/S–Sc 180°).", "Another structure of this formula, one from Alexandria in space group Pm-3m, lies 3 meV per atom above the crystal, which counts as a tie, and has nearly the same volume.", "The relaxed crystal is itself among the listed phases, one from Alexandria.", "No lower state came from starting with parallel spins."]}, "run_times": {"relaxation_and_ground_state": ["The learned potential PET-MAD, first guess at the structure, which DFT may not use (8 atoms): 12 s on 4 vCPUs (AMD EPYC).", "r²SCAN single point, 5 runs (8 atoms): from 8 s (54 k-points, spin-polarised) to 14 s (600 k-points) on 4 vCPUs (AMD EPYC), summing to 56 s.", "r²SCAN relaxation, 2 runs (8 atoms, 4 steps): 8 s (250 k-points) and 10 s (600 k-points) on 16 vCPUs (AMD EPYC).", "r²SCAN single point with band energies (8 atoms, 324 k-points, bands at 264 k-points): 8 s on 16 vCPUs (AMD EPYC).", "Together these used 11 vCPU-minutes."]}}